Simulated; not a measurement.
{"formula": "RbNa2Cu3As2", "space_group": "R-3m", "property": "electric field gradients and quadrupole couplings", "method": {"name": "r²SCAN", "program": "dft", "known_error": "In our tests on 74 crystals, 83 quadrupole couplings of various elements lay typically 10% from the measured ones, and within 25% four times in five, though small ones can be far off."}, "notes": ["The gradients are for atoms at rest. Vzz is the tensor's principal value of largest size. A coupling is the size of eQVzz/h, for the isotope's tabulated quadrupole moment Q (Stone, IAEA, INDC(NDS)-0833, 2021)."], "structure": {"cell": {"a": 5.352, "c": 20.884}, "sites": [["Rb", "3a", 0, 0, 0], ["Na", "6c", 0, 0, 0.4173], ["Cu", "9d", 0.5, 0, 0.5], ["As", "6c", 0, 0, 0.2512]], "relaxed_in": "r²SCAN", "starting_structure": "a calculated one, made by putting other elements into a structure from the Materials Project or the Crystallography Open Database and relaxing it with the learned potential PET-OMat"}, "values": {"sites": {"Rb": {"Vzz_1e21_V_per_m2": -1.58, "asymmetry": 0.0, "isotope": "87Rb", "quadrupole_coupling_size_MHz": 5.09, "highest_NQR_line_MHz": 2.54}, "Na": {"Vzz_1e21_V_per_m2": 0.94, "asymmetry": 0.0, "isotope": "23Na", "quadrupole_coupling_size_MHz": 2.37, "highest_NQR_line_MHz": 1.19}, "Cu": {"Vzz_1e21_V_per_m2": -7.73, "asymmetry": 0.07, "Vzz_axis": "towards a neighbouring As", "isotope": "63Cu", "quadrupole_coupling_size_MHz": 41.1, "highest_NQR_line_MHz": 20.6}, "As": {"Vzz_1e21_V_per_m2": 1.3, "asymmetry": 0.0, "isotope": "75As", "quadrupole_coupling_size_MHz": 9.74, "highest_NQR_line_MHz": 4.87}}}, "ground_state": {"method": "r²SCAN", "program": "dft", "energy_above_hull_meV_per_atom": 0, "magnetic_order": "none"}, "notes_on_the_results": {"notes": ["Among the atoms of Cu, Vzz lies along 3 different directions.", "By Löwdin's projections, Cu's d orbitals hold 9.81 electrons, and dxy + dx²−y² − (dxz + dyz)/2 − dz² is +0.11, with z along the axis of Vzz. These counts move charge from anions to cations, so they compare only between sites with like neighbours, and to about 0.03 electron. A positive imbalance makes Vzz more positive, but uneven p orbitals, which aren't counted, often outweigh it.", "The remaining notes are on the crystal's structure and ground state.", "At its size, the gap in r²SCAN is typically 20 to 40% too narrow, by our tests, and can be under half the real one."]}, "run_times": {"this_property": ["r²SCAN single point with electric field gradients (8 atoms, 245 k-points): 13 s on 4 vCPUs (Intel Xeon).", "r²SCAN single point (8 atoms, 245 k-points): 15 s on 4 vCPUs (Intel Xeon).", "Together these used 1.9 vCPU-minutes."]}}